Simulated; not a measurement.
{"material": "amorphous Al₅₂Hf₄₈ oxide", "nominal_atomic_percent": {"Al": 18.98, "Hf": 17.52, "O": 63.5}, "how_its_cells_were_made": "The learned potential PET-MAD-S 1.6 cooled 6 melts of about 100 atoms (starting temperature 4000 to 4400 K) at 88 to 97 K/ps, with its pressure corrected to DFT's, to 45% of their starting temperature, and then to 300 K in a few ps. VASP, in r²SCAN+rVV10 without spin, then relaxed each glass's atoms and volume at 0 K. Springs kept the hot anions from pairing. So fast a quench leaves more disorder than a real glass has, and the composition may really crystallise or unmix.", "cell": "Number 4 of 6. One cell's values scatter about the glass's.", "atoms_in_the_cell": {"Al": 20, "Hf": 18, "O": 66}, "structure": {"method": "A learned potential's quench, last relaxed in r²SCAN+rVV10 by our DFT code.", "cubic_cell_side_angstrom": 10.692, "positions_angstrom": {"Al": [[3.75, 6.65, 4.36], [1.44, 4.37, 0.07], [8.96, 8.23, 4.81], [7.71, 3.86, 7.1], [8.35, 0.97, 2.94], [7.18, 1.86, 9.85], [2.94, 8.68, 2.17], [7.07, 9.64, 6.77], [8.55, 6.54, 2.11], [1.79, 3.94, 5.67], [4.61, 7.92, 6.85], [5.96, 2.37, 4.88], [0.76, 9.46, 5.84], [9.58, 5.49, 9.69], [2.26, 9.91, 7.82], [8.27, 3.9, 1.43], [10.55, 9.06, 2.61], [6.74, 6.7, 10.4], [4.52, 6.16, 1.53], [9.88, 5.43, 5.81]], "Hf": [[8.91, 0.92, 5.79], [7.81, 9.59, 0.78], [10.06, 2.93, 8.29], [3.64, 3.32, 3.33], [6.64, 5.65, 4.21], [2.7, 2.87, 8.34], [1.05, 5.82, 2.79], [4.89, 4.77, 7.2], [4.03, 10.34, 4.95], [0.72, 7.94, 10.58], [0.32, 2.36, 2.9], [4.26, 8.65, 9.9], [7.91, 6.83, 7.52], [1.59, 0.73, 10.46], [4.97, 3.49, 0.23], [1.75, 6.5, 7.96], [9.5, 10.2, 8.77], [4.97, 0.38, 1.28]], "O": [[8.0, 7.22, 3.75], [5.83, 9.57, 0.22], [6.68, 5.21, 7.86], [0.97, 5.42, 6.35], [3.68, 4.61, 1.59], [2.11, 4.81, 9.06], [2.42, 7.35, 3.25], [3.31, 10.33, 0.23], [8.14, 9.66, 5.31], [2.27, 10.44, 5.93], [9.58, 9.0, 10.51], [5.69, 5.48, 0.4], [7.45, 7.57, 1.1], [3.95, 9.95, 2.89], [8.23, 8.78, 8.04], [10.64, 8.89, 4.38], [9.11, 2.81, 6.4], [7.99, 5.13, 5.67], [6.17, 3.18, 6.42], [9.09, 10.02, 2.34], [0.97, 9.74, 9.28], [2.26, 2.69, 10.39], [7.63, 5.0, 2.62], [7.03, 3.19, 0.43], [3.88, 7.7, 1.03], [5.47, 1.53, 10.27], [1.09, 3.95, 1.88], [9.94, 1.04, 4.04], [1.03, 2.94, 7.13], [4.52, 3.69, 8.96], [6.89, 0.42, 1.99], [4.4, 1.62, 4.44], [7.88, 0.45, 7.47], [9.05, 2.48, 2.13], [5.03, 5.84, 5.48], [1.3, 9.13, 1.59], [6.37, 7.9, 6.65], [3.92, 8.22, 5.24], [4.23, 2.21, 1.74], [10.52, 1.31, 9.36], [2.43, 7.71, 9.56], [1.01, 1.1, 1.64], [3.93, 9.2, 7.95], [8.16, 6.47, 9.48], [10.39, 10.51, 6.81], [3.35, 3.63, 6.51], [7.99, 2.89, 8.68], [1.3, 6.11, 0.74], [1.79, 2.74, 4.29], [2.59, 0.87, 8.5], [5.68, 7.48, 9.29], [9.13, 5.33, 0.8], [5.57, 10.36, 6.09], [5.08, 6.55, 3.13], [3.74, 6.48, 7.49], [9.33, 4.97, 7.74], [7.42, 1.53, 4.41], [5.55, 3.8, 3.83], [10.54, 4.01, 9.93], [8.11, 0.38, 10.11], [10.21, 7.33, 2.23], [1.42, 8.38, 7.06], [10.43, 5.05, 4.11], [9.45, 7.17, 6.13], [2.7, 5.08, 4.21], [0.03, 6.74, 9.13]]}}, "density": {"method": "The volume that VASP's r²SCAN+rVV10 gave after the learned potential's quench.", "known_error": "It was 4% from the measured density (root mean square) in 45 oxide glasses and dense films.", "g_per_cm3": 6.53}, "thermal_conductivity": {"method": "Calculated by the harmonic theory of Allen and Feldman, in r²SCAN+rVV10 without spin, by our plane-wave PAW DFT code. That relaxed the cell's atoms again at its volume, to 0.003 eV/Å, and found its force constants by perturbation theory, at 500 eV and Γ. They were interpolated to 4×4×4 wavevectors, with the long-ranged forces of the Born charges. A mode's diffusivity sums its couplings to the others by the heat flux, and we gave that sum's delta function a Gaussian's standard deviation of 1.3 meV, which is four spacings of the lower half of the modes. The modes have Bose–Einstein statistics, and the structure is frozen at every temperature. Anharmonicity, the long free paths of sound waves, any electrons' heat and a film's interfaces are left out.", "known_error": "It usually reads low, and it failed its check on films. For about 55 bulk oxide glasses at room temperature, it gave a median 0.8 of the measured value, and 0.65 to 1.1 for eight in ten. About a quarter of those were measured as diffusivities, which we multiplied by our own heat capacities. For 19 oxide and nitride films the median was 0.8 too, but that range was 0.5 to 1.6, and it predicted the changes between one laboratory's films no better than assuming none. In–Zn and In–Ga–Zn oxides read 0.45 to 0.75, and no oxide of Hf or Zr could be checked. Other temperatures are nearly unchecked, and the cold values can be much lower still, as Si₃N₄'s was at 100 K.", "at_300_k_w_per_m_k": 0.875, "along_x_y_and_z_at_300_k_w_per_m_k": [0.879, 0.847, 0.9], "by_temperature_w_per_m_k": {"100 K": 0.373, "150 K": 0.548, "200 K": 0.688, "250 K": 0.795, "300 K": 0.875, "400 K": 0.98, "500 K": 1.04, "600 K": 1.08}}, "dielectric_response": {"method": "Perturbation theory in r²SCAN+rVV10 by our DFT code, on a shifted 2×2×2 mesh, with the ions' part from the harmonic modes at Γ. One soft mode can dominate that part in a cell.", "known_error": "These weren't themselves checked against measurements. In 356 oxide cells both constants were a median 2% above those of a method in VASP, whose static constant erred by about 25% against measured oxides. That one was 1.6 to 1.8 times too high for five of nine films with much La or Zr, and only 0.4 to 0.6 of the four highest measured constants, those of Nb₂O₅, SrTa₂O₆, LaLuO₃ and a bismuth borate.", "electronic_dielectric_constant": 3.57, "static_dielectric_constant": 12.7, "mean_born_charges_e": {"Al": 2.95, "Hf": 4.8, "O": -2.2}}, "run_times": ["r²SCAN+rVV10 relaxation, perturbation theory with a field and Allen–Feldman sums in our DFT code (104 atoms): 801 s on 16 vCPUs (AMD EPYC)."]}